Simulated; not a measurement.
{"formula": "ScAlN2", "space_group": "Pmc2_1", "property": "point defect", "of": {"defect": "Mg on Sc's site"}, "method": {"name": "DD-RSH-CAM supercell at one k-point, with the atoms held where r²SCAN left them after a search in PBEsol, and corrected for its size", "program": "VASP 6.6.1, with our DFT code for the band gap and the permittivities, and pydefect 0.10.1 for the correction", "known_error": "Four deep acceptors' levels were 0.4 to 1.2 eV deeper than measured."}, "notes": ["Charges from +1 to −1 were calculated, in a supercell of 64 atoms whose images lie 9.9 Å apart. There, at one mean-value k-point, away from Γ, VASP relaxed seven defect structures with PBEsol, and then, with r²SCAN, the best at each charge that the defect held. A relaxation stops, often at its first step in the second functional, once it is predicted to gain under 4 meV more in the first or 8 meV in the second, and that gain is counted. One that runs out of steps may have up to 50 meV left. The size correction (after Kumagai and Oba) uses a static permittivity of 9.8 to 15.4 by axis.", "VASP then ran DD-RSH-CAM on four of the defect's structures and on the perfect cell, with the atoms held. Those are the states that were stable in r²SCAN or might become so, and the hybrid hasn't tested any other charge. The valence-band top is the perfect cell's highest level, moved by r²SCAN's step from its k-point to the true top, and the gap of 4.7 eV is DD-RSH-CAM's by our DFT code. DD-RSH-CAM's share of exact exchange falls from 100% at short range to 19% at long range, which is the inverse of the crystal's electronic permittivity, and is half way between at 0.3 Å.", "Only the nearest neighbours are listed, so longer bonds may be left out.", "The remaining notes are on the crystal's structure and ground state.", "The gap in r²SCAN is typically 20 to 30% too narrow, by our tests."], "values": {"host_band_gap_eV": 4.7, "stable_charges": [0, -1], "further_charges_may_be_stable": true, "transition_levels": [{"charges": "0/-1", "above_valence_band_eV": 0.98, "below_conduction_band_eV": 3.72}]}, "structure": {"cell": {"a": 3.323, "b": 5.904, "c": 4.952}, "sites": [["Sc", "2a", 0, 0.1755, 0], ["Al", "2b", 0.5, 0.3403, 0.4814], ["N", "2a", 0, 0.1831, 0.5643], ["N", "2b", 0.5, 0.3594, 0.1015]], "relaxed_in": "r²SCAN", "starting_structure": "an ordered model of a disordered alloy, made by putting other elements into a structure from the Materials Project or the Crystallography Open Database and relaxing it with the learned potential PET-OMat"}, "ground_state": {"method": "r²SCAN", "program": "our DFT code", "energy_above_hull_meV_per_atom": 197, "magnetic_order": "none"}, "notes_on_the_results": {"notes": ["As the Fermi level rises through the gap, the defect's charge goes from 0 to −1. (0/−1) lies 0.98 eV above the valence-band top and 3.72 eV below the conduction-band bottom. No positive state was found to be stable in the gap (but no starting structure put a second hole into the first one's distortion).", "Counting from the valence-band top, the study from r²SCAN's energies, in HSE06's gap of 4.2 eV, has (0/−1) at 0.60 eV. That puts (0/−1) 3.62 eV below HSE06's conduction-band bottom. That study's energy at a charge of 0 isn't plain r²SCAN's, whose self-interaction tends to spread a carrier. The trapped hole's energy is taken from its orbital, as calculated in the same structure without that carrier.", "At a charge of −1, it has 4 N at 2.05 to 2.18 Å, where Sc had 4 N at 2.05 to 2.16 Å. At a charge of 0, with one unpaired electron and 51% of the atoms' spin on one N, it has 4 N at 2.01 to 2.28 Å, where Sc had 4 N at 2.05 to 2.16 Å.", "With self-interaction taken out, the study in r²SCAN traps a hole 0.60 eV from the valence-band top, at a charge of 0. Methods can differ by half an eV or more on such a carrier, even on one structure.", "The remaining notes are on the crystal's structure and ground state.", "Another structure of this formula, one from the Materials Project in space group Pna2_1, lies 20 meV per atom below the crystal."]}, "run_times": {"this_property": ["Our DFT code, r²SCAN DFPT permittivity and Born charges with their ground state (8 atoms, 90 k-points, further k-points of its own for the field's response): 16 s on 4 vCPUs (AMD EPYC).", "Our DFT code, RPA@r²SCAN dielectric matrix at one q-point with its ground state (8 atoms, 4 k-points, 872 empty bands, 150 eV screening cutoff): 13 s on 4 vCPUs (AMD EPYC).", "Our DFT code, DD-RSH-CAM single point (8 atoms, 64 k-points): 20 s on 16 vCPUs (Intel Xeon).", "Our DFT code, DD-RSH-CAM's screened stand-in single point with band energies (8 atoms, 64 k-points, bands at 2 k-points): 21 s on 16 vCPUs (Intel Xeon).", "Our DFT code, r²SCAN single point (8 atoms, 90 k-points): 6 s on 4 vCPUs (Intel Xeon).", "Our DFT code, HSE06 single point with band energies (8 atoms, 64 k-points, bands at 2 k-points): 16 s on 16 vCPUs (AMD EPYC).", "Our DFT code, r²SCAN single point with band energies (8 atoms, 250 k-points, bands at 4 k-points): 10 s on 4 vCPUs (Intel Xeon).", "Our DFT code, r²SCAN DFPT Γ-point phonons, permittivity and Born charges with their ground state (8 atoms, 90 k-points, further k-points of its own for the field's response): 10 s on 16 vCPUs (AMD EPYC).", "pydefect, finite-size charge corrections, 16 runs: 2 to 3 s each on 4 vCPUs, summing to 37 s.", "Its runs, timed or not, include those on the perfect crystal, and the semilocal search for the defect's structures."]}}